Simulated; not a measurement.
{"fragment": "CH3OH", "formula": "CH4O", "face": "η₂-CuAl(001)", "about": "Part of a network of reactions for the thermal atomic layer deposition of CuAl on itself. The slab was cut from the crystal at rev-vdW-DF2's lattice (a = 12.064, b = 4.085, c = 6.914 Å), and is 11.3 Å thick, with its lowest 70% of atoms held and Al and Cu outermost. That cell is monoclinic, with β = 124.9°. In rev-vdW-DF2 it had the lowest surface energy of 43 endings of 6 low-index faces that aren't polar, each in its smallest cell, at chemical potentials midway between those of the film's equilibria with its two neighbouring solids. In rev-vdW-DF2's tests of this slab with Cl, CO and an adatom, a finer k-mesh than the energies' moved an energy of adsorption by up to 0.02 eV (1.6%), a wider cell (where the site was the same) by 0.01 eV (1.1%), and more held layers by 0.05 eV (3.6%), where the percentages are of those energies' mean size. The film is taken to be this form of the crystal, though it may grow in another, or be amorphous.", "method": "Plane-wave PAW DFT. rev-vdW-DF2 made the structures and vibrations, from starts that learned potentials proposed, and r²SCAN+rVV10, optB88-vdW and RPBE are single points on those structures. optB88-vdW is close kin to rev-vdW-DF2, so their agreement shows little, and RPBE has no dispersion, so it binds large fragments too weakly. A star marks what is adsorbed. Each fragment is alone in its cell on a clean face, where a film that grows is crowded and rough. Energies are electronic, with no zero-point energy unless they say so. The slab is Al60Cu55, with its lowest 80 atoms held, in a cell of 1.23 nm² by 27.5 Å, with a dipole correction. Its k-mesh is 2×2 shifted for structures and 3×3 shifted for energies, which are extrapolated from a Gaussian smearing of 0.2 eV. Each energy had a search for lower electronic states. rev-vdW-DF2's also tested for a magnet, and the other methods have spin only where it found one. Free molecules and solids were relaxed in rev-vdW-DF2 too, in cells and meshes of their own, and each method has one cutoff for them and the slab. Atoms count as bonded within 1.22 times the sum of their covalent radii plus 0.1 Å, and hollows of different stacking aren't told apart. Wavenumbers are with the slab held still, so by the reduced mass the stretch of a bond to one of its atoms is too low, by up to about half where that atom is much the lighter.", "search": "The learned potential PET-MAD relaxed 40 starts, which were made by docking it at random sites. It then tried 16 changes to the lowest. Another learned potential relaxed 96 more starts. DFT relaxed 4 of the proposed structures.", "known_errors": ["Against 9 binding energies of H, O and small molecules on Ru, Rh and Ir, derived from measurements, the mean absolute error was 0.33 eV (29% of the mean size) in rev-vdW-DF2, 0.49 (43%) in r²SCAN+rVV10, 0.33 (29%) in optB88-vdW and 0.29 (25%) in RPBE. In rev-vdW-DF2, all of them were too strong. RPBE's error is mostly that of NH₃ and two alkanes, which it binds too weakly or not at all. In rev-vdW-DF2, 7 differences between them of over 0.2 eV (0.61 on average) were 25% off, and 100% had the right sign. So rev-vdW-DF2 missed our pass mark (0.2 eV and 25%, with differences under 50% off and 85% right in sign). Trends between faces are barely tested. No measured case had a halogen, a precursor or a large ligand, or was on Mo or a compound.", "A random 75 early fragments were searched again, about three times as hard and from another seed. In rev-vdW-DF2 that found a state over 0.1 eV lower (3% of a mean formation energy) in 6 of them, by at most 0.8 eV. The larger ones among them had had about 50 to 65 starts on PET-MAD, where later ones have 112."], "adsorption_energy_eV": {"reaction": "CH3OH(g) → CH3OH*", "rev-vdW-DF2": -0.98, "r²SCAN+rVV10": -1.09, "optB88-vdW": -1.02, "RPBE": -0.45, "range": "0.64 eV, 72% of their mean size (0.11 eV without RPBE)", "signs": "agree"}, "formation_energy_eV": {"reaction": "CH4(g) + H2O(g) → CH3OH* + H2(g)", "rev-vdW-DF2": 0.19, "r²SCAN+rVV10": 0.18, "optB88-vdW": 0.13, "RPBE": 0.84, "range": "0.71 eV, 212% of their mean size (0.06 eV without RPBE)", "signs": "agree"}, "desorption": {"about": "Whole, by detailed balance with an ideal gas, assuming that every collision sticks with no barrier, on 15 sites a nm². It may react sooner. The adsorbate's atoms vibrate harmonically on a rigid slab, with imaginary modes and those under 50 cm⁻¹ raised to that, which understates the entropy of what is loosely bound.", "°C": [200, 300, 400], "rev-vdW-DF2_zero_point_change_on_adsorbing_eV": 0.04, "free_energy_of_adsorption_at_10_Pa_eV": {"rev-vdW-DF2": [0.21, 0.44, 0.67], "r²SCAN+rVV10": [0.09, 0.33, 0.56], "optB88-vdW": [0.16, 0.4, 0.63], "RPBE": [0.73, 0.97, 1.2]}, "log10_rate_constant_per_s": {"rev-vdW-DF2": [6.3, 8.0, 9.1], "r²SCAN+rVV10": [5.1, 7.0, 8.2], "optB88-vdW": [5.9, 7.6, 8.8], "RPBE": [12.0, 12.6, 13.1], "range": [6.9, 5.6, 4.9], "range_without_RPBE": [1.2, 1.0, 0.9]}}, "in_rev-vdW-DF2": {"bonded": "O to 1 Al", "bonds_to_the_slab_Å": {"O5–Al(s)": [1.99]}, "own_bonds_Å": {"C1–H2": 1.09, "C1–H3": 1.1, "C1–H4": 1.1, "C1–O5": 1.46, "O5–H6": 0.99}, "bader_charge_e": -0.15, "bader_charges_e": {"C1": 0.43, "H2": 0.05, "H3": 0.03, "H4": 0.04, "O5": -1.23, "H6": 0.54}, "work_function_eV": {"clean": 4.09, "with_it": 3.56}, "largest_move_of_a_slab_atom_Å": 0.25, "wavenumbers_cm-1": "50 83 94 145 184 296 568 949 1066 1131 1308 1411 1430 1440 2945 3031 3064 3233", "poses_and_their_eV_above_it_on_the_structures_mesh": [["O to 1 Al", 0.0], ["O to 1 Al", 0.05], ["O to 1 Al", 0.09]], "structure_Å": "C1 0.00 0.00 2.85; H2 0.61 0.90 2.96; H3 0.63 -0.84 2.53; H4 -0.52 -0.23 3.79; O5 -0.99 0.30 1.83; H6 -1.53 -0.51 1.62; Al(s) -0.52 1.04 0.04"}, "run_times": ["a search for a fragment's poses with the learned potential PET-MAD (121 atoms): 415 s on 16 vCPUs (Intel Xeon).", "relaxations with a learned potential, and not DFT (121 atoms): 22 s on one shared H100.", "rev-vdW-DF2 relaxation of a slab, 5 runs (115 to 121 atoms): 109 to 318 s each on 16 vCPUs (AMD EPYC, Intel Xeon).", "rev-vdW-DF2 single point on a slab, with a search for lower electronic states, 3 runs (115 to 121 atoms): 61 to 696 s each on 16 vCPUs (AMD EPYC, Intel Xeon).", "r²SCAN+rVV10 single point on a slab, with a search for lower electronic states, 2 runs (115 to 121 atoms): 171 to 712 s each on 16 vCPUs (AMD EPYC, Intel Xeon).", "optB88-vdW single point on a slab, with a search for lower electronic states, 2 runs (115 to 121 atoms): 99 to 266 s each on 16 vCPUs (AMD EPYC, Intel Xeon).", "RPBE single point on a slab, with a search for lower electronic states, 2 runs (115 to 121 atoms): 43 to 101 s each on 16 vCPUs (AMD EPYC, Intel Xeon).", "rev-vdW-DF2 force constants of an adsorbate by finite differences in the DFT code (121 atoms): 1,483 s on 16 vCPUs (Intel Xeon)."]}